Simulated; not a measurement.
{"material": "amorphous Ta₀.₉Sc₀.₁O₂.₀₆N₀.₂₃ on GaN", "family": "amorphous insulators on GaN and silicon carbide", "design": {"channel": "GaN", "host": "Ta", "guest": "Sc", "share": 0.1, "nitrogen": 0.1}, "what": "one cell of amorphous Ta₀.₉Sc₀.₁O₂.₀₆N₀.₂₃", "formula": "Sc3Ta27N6O63", "method": "Quenched from the melt with the learned potential PET-MAD, which also gave the vibrations, and relaxed with its cell in r²SCAN (our DFT code). The gap with vibrations is from one snapshot, so its difference from the gap at rest is noisy. A gap is at Γ. It passes over one filled level for every 20 anions, and up to as many empty ones that are spread over fewer than ten atoms. The optical permittivity is from r²SCAN in VASP.", "check_against_measurements": {"summary": "Barriers for holes were compared with 18 photoemission values from three groups, mostly of simple oxides on GaN. A change of insulator within one group's values was 0.63 eV off, against 1.03 eV for predicting no change, but among the metal oxides alone it was hardly better than predicting no change. Barriers for electrons failed the same check (1.6 eV off, no better than no change), and oxynitrides, the interface's own dipole and the other properties are unchecked.", "properties": {"barrier for holes": {"bar": "missed, with an error in a change of 0.63 eV, where 0.5 was allowed and predicting no change gives 1.03", "least_change_taken_as_resolved": "0.65 eV"}}, "failed": {"barrier for electrons": "an error in a change of 1.63 eV, against a bar of 0.50 and 1.60 for predicting no change"}}, "known_limit": "Against 12 measured cases on GaN and SiC, ten of this method's conduction edges were within about 0.8 eV, as often high as low. MgO's was about 3 eV too low, and that of an oxide of Al and Ti 1.5 eV too high. So a change in the barrier for electrons between insulators was no better than predicting none.", "caveats": ["By our own rule, a cell is partly crystallised if its cations' strongest Bragg peak is over half a perfect crystal's. Glassy ones have 0.15 to 0.4 of it, and some lie between.", "The hybrid's gaps of these glasses can miss those of real films by about 2 eV either way. Silica's is 9.9 eV against a measured 8.9 (Afanas'ev and Stesmans, 2000), and MgO's barriers on GaN are 2.3 eV for holes and 0.1 for electrons, against a measured 1.2 and 2.8 (Supardan and colleagues, 2019)."], "quench_ps": 14.1, "partly_crystallised": false, "density_g_cm3": 6.757, "optical_permittivity_zz": 4.206, "gap_ev": {"r2scan": 3.552, "hse06": 4.443, "dielectric_dependent_pbe0": 5.099, "dielectric_dependent_pbe0_with_vibrations": 4.855}, "cations": {"Sc": {"anions_around": 5.667, "median_bond_angstrom": 2.088}, "Ta": {"anions_around": 5.407, "median_bond_angstrom": 1.957}}, "largest_force_left_ev_angstrom": 0.038, "structure_from_learned_potential": {"lattice_angstrom": [[11.537, 0.0, 0.0], [0.0, 11.537, 0.0], [0.0, 0.0, 11.537]], "sites_fractional": [["O", 0.8659, 0.9806, 0.0785], ["Ta", 0.721, 0.0455, 0.1558], ["N", 0.0184, 0.5887, 0.4698], ["O", 0.3059, 0.7195, 0.9949], ["Ta", 0.6035, 0.4608, 0.5178], ["O", 0.3883, 0.6364, 0.8014], ["N", 0.8131, 0.994, 0.2938], ["Ta", 0.0385, 0.2416, 0.3377], ["O", 0.5261, 0.737, 0.0273], ["O", 0.8959, 0.3232, 0.327], ["Ta", 0.5769, 0.1495, 0.4165], ["O", 0.4937, 0.0016, 0.4111], ["O", 0.8727, 0.7668, 0.4144], ["O", 0.1058, 0.959, 0.1123], ["O", 0.0667, 0.7879, 0.9556], ["Ta", 0.119, 0.9691, 0.5139], ["Ta", 0.9664, 0.9559, 0.2228], ["Ta", 0.9852, 0.6883, 0.3223], ["O", 0.3698, 0.3848, 0.7722], ["Ta", 0.2585, 0.5742, 0.0618], ["O", 0.7064, 0.0778, 0.4963], ["O", 0.2666, 0.9404, 0.4581], ["O", 0.6073, 0.1663, 0.6885], ["Sc", 0.0017, 0.9592, 0.9548], ["N", 0.1832, 0.5495, 0.895], ["O", 0.0778, 0.8287, 0.5906], ["O", 0.3892, 0.6056, 0.1768], ["O", 0.996, 0.1273, 0.9311], ["O", 0.8146, 0.3981, 0.1152], ["O", 0.0823, 0.3508, 0.202], ["O", 0.0059, 0.355, 0.9851], ["O", 0.7778, 0.4787, 0.5053], ["Ta", 0.3259, 0.3341, 0.4504], ["N", 0.7185, 0.1744, 0.0549], ["N", 0.8798, 0.9619, 0.5827], ["O", 0.8461, 0.1572, 0.7514], ["O", 0.145, 0.7092, 0.3295], ["O", 0.5841, 0.3949, 0.6702], ["O", 0.3881, 0.1501, 0.7757], ["O", 0.0244, 0.3455, 0.4939], ["Ta", 0.9301, 0.8188, 0.6786], ["Ta", 0.4876, 0.4801, 0.2217], ["Sc", 0.1009, 0.2304, 0.6117], ["O", 0.9893, 0.6731, 0.7553], ["O", 0.6664, 0.8439, 0.4896], ["O", 0.5809, 0.5172, 0.3443], ["Ta", 0.4289, 0.7774, 0.889], ["O", 0.6276, 0.3049, 0.4543], ["Ta", 0.0388, 0.6435, 0.9045], ["Ta", 0.9368, 0.2557, 0.8604], ["O", 0.564, 0.3012, 0.9037], ["O", 0.2886, 0.1403, 0.1139], ["O", 0.0122, 0.1213, 0.2363], ["O", 0.7884, 0.7412, 0.6594], ["O", 0.9269, 0.9044, 0.8096], ["O", 0.0389, 0.3072, 0.75], ["O", 0.0552, 0.1264, 0.4691], ["Ta", 0.2629, 0.9902, 0.0762], ["Ta", 0.6236, 0.7696, 0.6433], ["O", 0.0343, 0.9251, 0.3715], ["O", 0.6774, 0.9364, 0.7175], ["O", 0.9267, 0.5734, 0.0003], ["Sc", 0.2541, 0.2989, 0.1765], ["O", 0.3502, 0.8821, 0.7789], ["O", 0.4964, 0.7894, 0.3043], ["O", 0.7956, 0.3461, 0.8873], ["O", 0.6245, 0.1412, 0.2645], ["Ta", 0.2811, 0.0294, 0.7741], ["O", 0.2397, 0.4797, 0.3893], ["O", 0.9221, 0.5414, 0.2707], ["O", 0.3997, 0.3538, 0.273], ["O", 0.4364, 0.4433, 0.5041], ["O", 0.9547, 0.7912, 0.195], ["O", 0.5656, 0.7646, 0.7996], ["Ta", 0.2847, 0.522, 0.7651], ["O", 0.3291, 0.9016, 0.2002], ["Ta", 0.4759, 0.8328, 0.1483], ["O", 0.5808, 0.4239, 0.1047], ["Ta", 0.195, 0.6117, 0.4627], ["O", 0.2465, 0.309, 0.5855], ["O", 0.5966, 0.6197, 0.5852], ["O", 0.2108, 0.2509, 0.3454], ["O", 0.4256, 0.2062, 0.4619], ["O", 0.1126, 0.5725, 0.1247], ["Ta", 0.7423, 0.0675, 0.6634], ["Ta", 0.415, 0.8574, 0.4396], ["Ta", 0.6965, 0.3271, 0.016], ["Ta", 0.5069, 0.2795, 0.7596], ["O", 0.3099, 0.4209, 0.0663], ["Ta", 0.8015, 0.9125, 0.4439], ["O", 0.5988, 0.9385, 0.1364], ["O", 0.4753, 0.8356, 0.5852], ["O", 0.3241, 0.7139, 0.4606], ["O", 0.1994, 0.0126, 0.9148], ["O", 0.2153, 0.5659, 0.627], ["Ta", 0.9674, 0.4485, 0.1095], ["O", 0.4046, 0.9225, 0.9986], ["Ta", 0.9184, 0.4584, 0.4323], ["N", 0.1691, 0.0565, 0.6584]]}, "structure_after_r2scan": {"lattice_angstrom": [[11.166, 0.011, 0.133], [0.011, 11.359, -0.22], [0.133, -0.22, 11.848]], "sites_fractional": [["O", 0.8622, 0.9696, 0.0744], ["Ta", 0.7063, 0.0258, 0.1516], ["N", 0.0139, 0.5961, 0.4636], ["O", 0.3065, 0.7447, 0.0306], ["Ta", 0.5987, 0.4637, 0.5334], ["O", 0.3868, 0.63, 0.8218], ["N", 0.8058, 0.9741, 0.2831], ["Ta", 0.0318, 0.2364, 0.3436], ["O", 0.5288, 0.7428, 0.0107], ["O", 0.885, 0.317, 0.3377], ["Ta", 0.59, 0.1515, 0.4139], ["O", 0.5092, 0.0038, 0.4239], ["O", 0.8699, 0.7503, 0.3824], ["O", 0.1045, 0.9682, 0.0953], ["O", 0.0482, 0.7846, 0.9604], ["Ta", 0.0995, 0.9654, 0.5154], ["Ta", 0.9676, 0.9489, 0.2117], ["Ta", 0.0068, 0.676, 0.3047], ["O", 0.3606, 0.38, 0.7747], ["Ta", 0.2515, 0.5883, 0.0703], ["O", 0.7328, 0.0809, 0.492], ["O", 0.2605, 0.941, 0.4526], ["O", 0.6338, 0.1769, 0.6937], ["Sc", 0.999, 0.9624, 0.9464], ["N", 0.1763, 0.5584, 0.9165], ["O", 0.0969, 0.8002, 0.5779], ["O", 0.4057, 0.6247, 0.1744], ["O", 0.9712, 0.1294, 0.9201], ["O", 0.814, 0.3631, 0.1165], ["O", 0.0742, 0.3472, 0.2051], ["O", 0.0184, 0.3572, 0.9868], ["O", 0.7758, 0.49, 0.5214], ["Ta", 0.3165, 0.3341, 0.4526], ["N", 0.6911, 0.1494, 0.0451], ["N", 0.9134, 0.9456, 0.5688], ["O", 0.8977, 0.1787, 0.7068], ["O", 0.1648, 0.7098, 0.3429], ["O", 0.5817, 0.4022, 0.681], ["O", 0.3948, 0.1391, 0.7571], ["O", 0.016, 0.35, 0.5008], ["Ta", 0.9461, 0.8, 0.6716], ["Ta", 0.4928, 0.4877, 0.2293], ["Sc", 0.0765, 0.2318, 0.6194], ["O", 0.9808, 0.657, 0.7639], ["O", 0.6764, 0.8416, 0.483], ["O", 0.5812, 0.5155, 0.3536], ["Ta", 0.4348, 0.7851, 0.8852], ["O", 0.6372, 0.3054, 0.4705], ["Ta", 0.0192, 0.6378, 0.9135], ["Ta", 0.9503, 0.2701, 0.8583], ["O", 0.5519, 0.2979, 0.9049], ["O", 0.2942, 0.1573, 0.0969], ["O", 0.009, 0.1163, 0.2399], ["O", 0.7952, 0.7376, 0.6467], ["O", 0.9473, 0.8995, 0.7942], ["O", 0.0699, 0.3312, 0.7631], ["O", 0.0482, 0.1258, 0.4684], ["Ta", 0.2678, 0.0043, 0.0565], ["Ta", 0.6264, 0.7855, 0.6342], ["O", 0.0241, 0.9212, 0.3635], ["O", 0.7038, 0.9473, 0.7016], ["O", 0.9153, 0.5677, 0.021], ["Sc", 0.2524, 0.3082, 0.1785], ["O", 0.3262, 0.8655, 0.7729], ["O", 0.4751, 0.7937, 0.3062], ["O", 0.793, 0.3312, 0.8892], ["O", 0.6348, 0.1421, 0.264], ["Ta", 0.2755, 0.0208, 0.7637], ["O", 0.2344, 0.4868, 0.4211], ["O", 0.9188, 0.5279, 0.2731], ["O", 0.3894, 0.374, 0.2789], ["O", 0.433, 0.4378, 0.5174], ["O", 0.9762, 0.7817, 0.1868], ["O", 0.5675, 0.7885, 0.7909], ["Ta", 0.2743, 0.5195, 0.7788], ["O", 0.3272, 0.921, 0.1824], ["Ta", 0.4475, 0.8059, 0.1495], ["O", 0.5836, 0.411, 0.1164], ["Ta", 0.1904, 0.6291, 0.4888], ["O", 0.2402, 0.2869, 0.5798], ["O", 0.5861, 0.6308, 0.5892], ["O", 0.2072, 0.254, 0.3403], ["O", 0.4314, 0.2123, 0.4334], ["O", 0.1107, 0.5822, 0.1544], ["Ta", 0.7686, 0.0805, 0.6489], ["Ta", 0.4122, 0.865, 0.4471], ["Ta", 0.6849, 0.3054, 0.0157], ["Ta", 0.5058, 0.2766, 0.7603], ["O", 0.313, 0.4375, 0.0781], ["Ta", 0.8199, 0.9009, 0.4306], ["O", 0.5823, 0.9187, 0.1413], ["O", 0.4785, 0.8618, 0.592], ["O", 0.3352, 0.7166, 0.4871], ["O", 0.1893, 0.0248, 0.9031], ["O", 0.2101, 0.5713, 0.6478], ["Ta", 0.9575, 0.4381, 0.1184], ["O", 0.4027, 0.9404, 0.9685], ["Ta", 0.9122, 0.4621, 0.4364], ["N", 0.1566, 0.0479, 0.655]]}, "run_times": ["r²SCAN and HSE06 on the channel's crystal in our DFT code (4 atoms): 11 s on 16 vCPUs (Intel Xeon).", "melt, quench and vibrations of the glass with PET-MAD, 6 runs (99 atoms): 1,465 to 2,096 s each on 4 vCPUs (AMD EPYC, Intel Xeon).", "r²SCAN relaxation of the glass in our DFT code, 6 runs (99 atoms): 204 to 441 s each on 16 vCPUs (AMD EPYC, Intel Xeon).", "levels of the glass in our DFT code, once with HSE06 and twice with dielectric-dependent PBE0, 6 runs (99 atoms): 204 to 468 s each on 16 vCPUs (AMD EPYC, Intel Xeon).", "melt and quench of the insulator on the channel with PET-MAD, 10 runs (282 atoms): 781 to 1,865 s each on 16 vCPUs (AMD EPYC, Intel Xeon).", "r²SCAN relaxation of the stack in our DFT code, 10 runs (372 atoms): 482 to 1,042 s each on 16 vCPUs (AMD EPYC, Intel Xeon)."]}